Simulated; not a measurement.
{"fragment": "CH2NHC", "formula": "C2H3N", "face": "Ir(111)", "about": "Part of a network of reactions for the thermal atomic layer deposition of Ir on itself. The slab was cut from the crystal at rev-vdW-DF2's lattice (a = 3.859 Å), and is 11.1 Å thick, with its lowest 67% of atoms held. In rev-vdW-DF2's tests of this slab with Cl, CO and an adatom, a finer k-mesh than the energies' moved an energy of adsorption by up to 0.02 eV (1.0%), a wider cell (where the site was the same) by 0.05 eV (2.3%), and more held layers by 0.06 eV (2.9%), where the percentages are of those energies' mean size.", "method": "Plane-wave PAW DFT. rev-vdW-DF2 made the structures and vibrations, from starts that learned potentials proposed, and r²SCAN+rVV10, optB88-vdW and RPBE are single points on those structures. optB88-vdW is close kin to rev-vdW-DF2, so their agreement shows little, and RPBE has no dispersion, so it binds large fragments too weakly. A star marks what is adsorbed. Each fragment is alone in its cell on a clean face, where a film that grows is crowded and rough. Energies are electronic, with no zero-point energy unless they say so. The slab is Ir96, with its lowest 64 atoms held, in a cell of 1.03 nm² by 27.5 Å, with a dipole correction. Its k-mesh is 2×2 shifted for structures and 3×3 shifted for energies, which are extrapolated from a Gaussian smearing of 0.2 eV. Each energy had a search for lower electronic states. rev-vdW-DF2's also tested for a magnet, and the other methods have spin only where it found one. Free molecules and solids were relaxed in rev-vdW-DF2 too, in cells and meshes of their own, and each method has one cutoff for them and the slab. Atoms count as bonded within 1.22 times the sum of their covalent radii plus 0.1 Å, and hollows of different stacking aren't told apart. Wavenumbers are with the slab held still, so by the reduced mass the stretch of a bond to one of its atoms is too low, by up to about half where that atom is much the lighter.", "search": "The learned potential PET-MAD relaxed 112 starts, which were made by docking it at random sites. It then tried 64 changes to the lowest. Another learned potential relaxed 144 more starts. DFT relaxed 4 of the proposed structures.", "known_errors": ["Against 9 binding energies of H, O and small molecules on Ru, Rh and Ir, derived from measurements, the mean absolute error was 0.33 eV (29% of the mean size) in rev-vdW-DF2, 0.49 (43%) in r²SCAN+rVV10, 0.33 (29%) in optB88-vdW and 0.29 (25%) in RPBE. In rev-vdW-DF2, all of them were too strong. RPBE's error is mostly that of NH₃ and two alkanes, which it binds too weakly or not at all. In rev-vdW-DF2, 7 differences between them of over 0.2 eV (0.61 on average) were 25% off, and 100% had the right sign. So rev-vdW-DF2 missed our pass mark (0.2 eV and 25%, with differences under 50% off and 85% right in sign). Trends between faces are barely tested. No measured case had a halogen, a precursor or a large ligand, or was on Mo or a compound.", "A random 75 early fragments were searched again, about three times as hard and from another seed. In rev-vdW-DF2 that found a state over 0.1 eV lower (3% of a mean formation energy) in 6 of them, by at most 0.8 eV. The larger ones among them had had about 50 to 65 starts on PET-MAD, where later ones have 112."], "first_starts_that_became_something_else_on_PET-MAD": {"CH2NC* + H*": 5, "cyclo[CCH2NH]*": 2, "CCH2NH*": 1}, "formation_energy_eV": {"reaction": "2 CH4(g) + NH3(g) → CH2NHC* + 4 H2(g)", "rev-vdW-DF2": 2.01, "r²SCAN+rVV10": 2.14, "optB88-vdW": 2.14, "RPBE": 3.29, "range": "1.28 eV, 53% of their mean size (0.13 eV without RPBE)", "signs": "agree"}, "in_rev-vdW-DF2": {"bonded": "C to 3 Ir; N to 1 Ir; C to 1 Ir", "bonds_to_the_slab_Å": {"C1–Ir(s)": [1.96, 2.02, 2.11], "N2–Ir(s)": [2.2], "C4–Ir(s)": [2.13]}, "own_bonds_Å": {"C1–N2": 1.41, "N2–H3": 1.03, "N2–C4": 1.5, "C4–H5": 1.1, "C4–H6": 1.1}, "bader_charge_e": -0.34, "bader_charges_e": {"C1": -0.0, "N2": -1.0, "H3": 0.42, "C4": 0.16, "H5": 0.05, "H6": 0.04}, "work_function_eV": {"clean": 5.75, "with_it": 4.84}, "d_band_centre_of_the_bonded_atoms_when_clean_eV": -2.13, "largest_move_of_a_slab_atom_Å": 0.17, "wavenumbers_cm-1": "188 263 308 399 481 543 633 710 752 863 1055 1139 1158 1310 1403 2962 3036 3362", "poses_and_their_eV_above_it_on_the_structures_mesh": [["C to 3 Ir; N to 1 Ir; C to 1 Ir", 0.0], ["C to 3 Ir; N to 1 Ir; C to 1 Ir", 0.07], ["C to 3 Ir; C to 1 Ir", 0.08], ["C to 3 Ir; C to 1 Ir", 0.21]], "structure_Å": "C1 0.00 0.00 1.22; N2 0.36 1.08 2.05; H3 -0.28 1.38 2.80; C4 1.81 1.42 2.15; H5 2.34 0.61 2.67; H6 1.89 2.36 2.70; Ir(s) -1.53 -0.74 0.14; Ir(s) 1.32 -0.82 0.02; Ir(s) -0.19 1.72 0.02; Ir(s) 2.57 1.63 0.17"}, "run_times": ["a search for a fragment's poses with the learned potential PET-MAD (102 atoms): 518 s on 16 vCPUs (AMD EPYC).", "relaxations with a learned potential, and not DFT (102 atoms): 21 s on one shared H100.", "rev-vdW-DF2 relaxation of a slab, 5 runs (96 to 102 atoms): 58 to 263 s each on 16 vCPUs (AMD EPYC).", "rev-vdW-DF2 single point on a slab, with a search for lower electronic states, 3 runs (96 to 102 atoms): 30 to 457 s each on 16 vCPUs (AMD EPYC).", "r²SCAN+rVV10 single point on a slab, with a search for lower electronic states, 2 runs (96 to 102 atoms): 206 to 235 s each on 16 vCPUs (AMD EPYC).", "optB88-vdW single point on a slab, with a search for lower electronic states, 2 runs (96 to 102 atoms): 52 to 108 s each on 16 vCPUs (AMD EPYC, Intel Xeon).", "RPBE single point on a slab, with a search for lower electronic states, 2 runs (96 to 102 atoms): 39 to 49 s each on 16 vCPUs (AMD EPYC).", "rev-vdW-DF2 force constants of an adsorbate by finite differences in the DFT code (102 atoms): 1,250 s on 16 vCPUs (Intel Xeon)."]}